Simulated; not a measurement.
{"formula": "CaMg5(CO3)(PO4)3(OH)", "space_group": "P-1", "property": "band gap under pressure", "method": {"name": "r²SCAN+rVV10, from cells of slightly less and more volume with the shape and atoms relaxed, at 0 K", "program": "dft", "known_error": "In our tests of r²SCAN on nine mostly stiff crystals without moments, the gap's dE/d ln V was on average 1.0 eV from the measured one and its dE/dP 7 meV per GPa, though a soft crystal's error per GPa can be many times that."}, "notes": ["The remaining notes are on the crystal's structure and ground state.", "The gap in r²SCAN+rVV10 is typically 20 to 30% too narrow, by our tests."], "structure": {"cell": {"a": 6.265, "b": 8.637, "c": 10.783, "alpha": 95.47, "beta": 100.9, "gamma": 93.25}, "sites": [["Ca", "2i", 0.1243, 0.3182, 0.0641], ["Mg", "2i", 0.0923, 0.8177, 0.6682], ["Mg", "2i", 0.3097, 0.0363, 0.8997], ["Mg", "2i", 0.3299, 0.8616, 0.4525], ["Mg", "2i", 0.3455, 0.5325, 0.6169], ["Mg", "2i", 0.4102, 0.6484, 0.1825], ["H", "2i", 0.5203, 0.8041, 0.6643], ["C", "2i", 0.1443, 0.4856, 0.3376], ["P", "2i", 0.2023, 0.9706, 0.1714], ["P", "2i", 0.2117, 0.159, 0.6086], ["P", "2i", 0.3701, 0.6691, 0.9258], ["O", "2i", 0.0084, 0.1091, 0.9125], ["O", "2i", 0.0163, 0.819, 0.4663], ["O", "2i", 0.0289, 0.5797, 0.6367], ["O", "2i", 0.146, 0.5257, 0.2268], ["O", "2i", 0.1635, 0.1277, 0.2415], ["O", "2i", 0.2025, 0.0476, 0.7105], ["O", "2i", 0.2193, 0.5743, 0.9942], ["O", "2i", 0.2353, 0.7942, 0.8637], ["O", "2i", 0.3012, 0.8531, 0.2623], ["O", "2i", 0.3213, 0.507, 0.4221], ["O", "2i", 0.3285, 0.317, 0.6715], ["O", "2i", 0.3435, 0.0892, 0.5139], ["O", "2i", 0.3698, 0.0087, 0.0889], ["O", "2i", 0.3789, 0.7626, 0.6161], ["O", "2i", 0.4396, 0.2655, 0.9623], ["O", "2i", 0.4725, 0.5746, 0.8274]], "relaxed_in": "r²SCAN+rVV10", "starting_structure": "a measured one from the Crystallography Open Database"}, "values": {"gap_slope_with_pressure_meV_per_GPa": 66.5, "gap_slope_with_log_volume_eV": -6.25, "least_direct_gap_slope_with_log_volume_eV": -6.03, "hydrostatic_bulk_modulus_GPa": 94.0}, "ground_state": {"method": "r²SCAN+rVV10", "program": "dft", "energy_above_hull_meV_per_atom": 0, "band_gap_eV": 5.94, "magnetic_order": "none"}, "notes_on_the_results": {"notes": ["With 2% less and more volume (steps of 0.02 in ln V), and the shape and atoms relaxed, the pressure changes by +1.96 and −1.81 GPa, which is a bulk modulus of 94.0 GPa. Each 1% of volume changes a by 0.34%, b by 0.37% and c by 0.28%, and the angles too.", "The r²SCAN+rVV10 gap changes by +124 meV when squeezed and by −126 meV when stretched, so dE/d ln V is −6.25 eV and dE/dP is 66.5 meV per GPa.", "The least direct gap changes by +120 meV when squeezed and by −122 meV when stretched, so its dE/d ln V is −6.03 eV and its dE/dP is 64.1 meV per GPa."]}, "run_times": {"this_property": ["r²SCAN+rVV10 relaxation in a fixed cell, 9 runs (54 atoms, 72 k-points): from 87 s (3 steps) to 3.3 min (6 steps) on 16 vCPUs (Intel Xeon), summing to 20 min.", "r²SCAN+rVV10 single point with band energies, 3 runs (54 atoms, bands at 37 k-points): from 14 s to 36 s (both of those: 20 k-points) on 16 vCPUs, summing to 80 s.", "Together these used 5.8 vCPU-hours."]}}